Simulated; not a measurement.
{"formula": "La3Cu2In9", "space_group": "Immm", "property": "relaxed structure and formation energy", "method": {"name": "r²SCAN", "program": "dft", "known_error": "On alloys and other crystals with few anions or none in our tests, it missed measured formation enthalpies by 0.05 eV per atom and volumes by 1.5% on average. Its competing phases and elements may have used any of our builds. Put on one zero, their energies agreed within 0.13 meV per atom in nine of ten, but about one magnetic run in fifty ended in another state."}, "notes": ["A learned potential took the relaxation's first steps, and DFT finished it. No distortion of lower symmetry was looked for, except any that an order of spins or orbitals brings, so the crystal may be unstable against one.", "The hull is built from a list of measured and predicted phases of these elements, in the same method. Most of those were relaxed by a learned potential and then loosely by DFT, which in a few left the potential's cell as it was.", "In our tests the cohesive energies of 22 transition metals missed by 0.4 eV per atom on average, and a compound carries its elements' errors in proportion.", "The states at the Fermi level are averaged over about 0.1 eV.", "A label such as La1 counts that element's sites, in the structure's order.", "The formation energy is relative to double hcp La, fcc Cu and tetragonal In.", "Our list of phases has no other structure of this formula, so none was compared."], "structure": {"cell": {"a": 4.666, "b": 11.147, "c": 13.338}, "sites": [["La", "2a", 0, 0, 0], ["La", "4i", 0, 0, 0.3204], ["Cu", "4h", 0, 0.2143, 0.5], ["In", "2d", 0.5, 0, 0.5], ["In", "8l", 0, 0.2787, 0.1266], ["In", "8l", 0, 0.3705, 0.3417]], "relaxed_in": "r²SCAN", "before_relaxation": {"source": "a guess, made by putting other elements into a known structure and scaling its cell", "space_group": "Immm", "cell": {"a": 4.685, "b": 11.068, "c": 13.398}, "sites": [["La", "2a", 0, 0, 0], ["La", "4i", 0, 0, 0.3131], ["Cu", "4h", 0, 0.2107, 0.5], ["In", "2d", 0.5, 0, 0.5], ["In", "8l", 0, 0.2795, 0.1268], ["In", "8l", 0, 0.3695, 0.3411]]}}, "values": {"formation_energy_eV_per_atom": -0.458, "energy_above_hull_meV_per_atom": 62, "cohesive_energy_eV_per_atom": 3.4, "band_gap_eV": 0.0, "states_at_fermi_level_per_eV_per_atom": 0.42, "unenhanced_sommerfeld_coefficient_mJ_per_K2_per_mol_of_atoms": 1.0, "density_g_per_cm3": 7.55, "volume_Å3_per_atom": 24.78, "magnetic_order": "none", "dimensions_of_bonding": 3, "is_polar": false, "nearest_neighbours_Å": {"Cu–In": 2.74, "In–In": 2.89, "La–In": 3.34}, "neighbours": {"La1": "12 In (8 at 3.46 and 4 at 3.54 Å)", "La2": "14 In (10 at 3.34 to 3.49 and 4 at 4.04 to 4.14 Å) and 2 Cu at 3.38 Å", "Cu": "8 In (2 at 2.74, 4 at 2.88 and 2 at 3.34 Å) and 2 La at 3.38 Å", "In1": "4 In at 2.99 Å, 4 Cu at 3.34 Å and 4 La at 3.34 Å", "In2": "2 Cu at 2.88 Å, 5 In at 2.90 to 3.38 Å and 4 La (2 at 3.47, 1 at 3.54 and 1 at 4.04 Å)", "In3": "1 Cu at 2.74 Å, 4 In (1 at 2.89, 2 at 2.90 and 1 at 3.05 Å) and 4 La (2 at 3.46 and 2 at 3.49 Å)"}, "lowest_mixture_of_other_formulas": [{"formula": "LaCuIn3", "space_group": "I4mm", "share_of_atoms": 0.714, "formation_energy_eV_per_atom": -0.489, "structure_is_by_analogy": true}, {"formula": "LaIn3", "space_group": "P6_3/mmc", "share_of_atoms": 0.286, "formation_energy_eV_per_atom": -0.598, "structure_is_by_analogy": true}], "energy_above_that_mixture_meV_per_atom": 62}, "notes_on_the_results": {"notes": ["No lower state came from starting with parallel or opposed spins."]}, "run_times": {"relaxation_and_ground_state": ["The learned potential PET-MAD, first guess at the structure, which DFT may not use (14 atoms): 19 s on 4 vCPUs (Intel Xeon).", "r²SCAN single point, 2 runs (14 atoms): 25 s (96 k-points, light settings) and 37 s (45 k-points, spin-polarised) on 4 vCPUs (Intel Xeon).", "r²SCAN single point, 9 runs: from 6 s (14 atoms, 96 k-points, spin-polarised, light settings) to 60 s (28 atoms, 48 k-points, spin-polarised, light settings) on 16 vCPUs, summing to 3.9 min.", "r²SCAN relaxation (14 atoms, 135 k-points, 6 steps): 11 s on 16 vCPUs (AMD EPYC).", "r²SCAN single point with band energies (14 atoms, 135 k-points, bands at 114 k-points): 32 s on 16 vCPUs (Intel Xeon).", "Together these used 78 vCPU-minutes."]}}